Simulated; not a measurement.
{"formula": "Pd5AuGa6", "space_group": "Cmmm", "property": "plasma frequency and Fermi velocity", "method": {"name": "r²SCAN", "program": "The DFT code and BoltzTraP2 26.3.1", "known_error": "In our tests on 28 metals, its plasma frequencies missed the measured ones by 13% in the median and were mostly too high, most of all in the magnets Fe and FeSn, at 1.7 and 2.6 times the measured."}, "notes": ["BoltzTraP2 interpolated the bands from 1296 irreducible k-points. The sums over the Fermi surface are at 300 K, without spin–orbit coupling. The plasma frequency is Drude's, unscreened. All electrons are taken to have one mean free path λ, which isn't calculated. Correlations that make electrons heavier are left out."], "structure": {"cell": {"a": 4.376, "b": 13.254, "c": 6.177}, "sites": [["Pd", "2a", 0, 0, 0], ["Pd", "4i", 0, 0.3388, 0], ["Pd", "4j", 0, 0.3304, 0.5], ["Au", "2d", 0, 0, 0.5], ["Ga", "4l", 0, 0.5, 0.2461], ["Ga", "8n", 0, 0.1708, 0.2442]], "relaxed_in": "r²SCAN", "starting_structure": "a calculated one from the Alexandria database"}, "values": {"plasma_frequency_eV": 6.79, "rms_fermi_velocity_1e5_m_per_s": 9.87, "resistivity_times_mean_free_path_1e-16_ohm_m2": 10.7, "lowest_plasma_frequency_eV": 6.53, "highest_plasma_frequency_eV": 7.0, "resistivity_times_mean_free_path_along_best_axis_1e-16_ohm_m2": 10.3, "resistivity_times_mean_free_path_along_worst_axis_1e-16_ohm_m2": 11.6}, "ground_state": {"method": "r²SCAN", "program": "dft", "energy_above_hull_meV_per_atom": 115, "magnetic_order": "none"}, "notes_on_the_results": {"notes": ["The plasma frequency is 7.00 eV along a, 6.84 along c and 6.53 along b, with a root mean square of 6.79. On their own k-mesh, these sums have 0.27 states per eV and atom at the Fermi level.", "The resistivity times λ is 10.3 × 10⁻¹⁶ Ω m² along a, 10.5 along c and 11.6 along b, with a harmonic mean of 10.7.", "The remaining notes are on the crystal's structure and ground state.", "The crystal's relaxation began in space group C2/m with 12 atoms in the primitive cell, and ended within 0.03 Å of the higher symmetry of space group Cmmm."]}, "run_times": {"this_property": ["r²SCAN single point with band energies, 8 runs (12 atoms, 270 k-points): from 9 s (bands at 88 k-points) to 32 s (bands at 648 k-points) on 16 vCPUs (Intel Xeon), summing to 3.0 min.", "BoltzTraP2, band interpolation and Boltzmann transport, 4 runs (12 atoms, 8 bands): from 9 s (88 irreducible k-points) to 16 s (1,296 irreducible k-points) on 4 vCPUs (AMD EPYC), summing to 47 s.", "Together these used 51 vCPU-minutes."]}}